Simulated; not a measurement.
{"formula": "CaHfO3", "space_group": "P4mm", "property": "band gap", "method": {"name": "HSE06, without phonons or spin–orbit coupling, but for the values that name the coupling", "program": "dft"}, "notes": ["The change that spin–orbit coupling makes to the gap is from HSE06 made self-consistent with it."], "caution": "The crystal's structure or ground state is in some doubt; see the notes after the results.", "structure": {"cell": {"a": 4.041, "c": 4.233}, "sites": [["Ca", "1a", 0, 0, 0], ["Hf", "1b", 0.5, 0.5, 0.6009], ["O", "1b", 0.5, 0.5, 0.136], ["O", "2c", 0.5, 0, 0.6801]], "relaxed_in": "r²SCAN", "starting_structure": "a guess, made by putting other elements into a known structure and scaling its cell"}, "values": {"band_gap_eV": 5.17, "gap_type": "indirect", "valence_top_at": "R", "conduction_bottom_at": "Γ", "least_direct_gap_eV": 5.62, "least_direct_gap_at": "Γ", "band_gap_with_spin_orbit_eV": 5.17, "least_direct_gap_with_spin_orbit_eV": 5.58}, "ground_state": {"method": "r²SCAN", "program": "dft", "energy_above_hull_meV_per_atom": 131, "band_gap_eV": 4.33, "band_gap_with_spin_orbit_eV": 4.33, "magnetic_order": "none"}, "notes_on_the_results": {"notes": ["The remaining notes are on the crystal's structure and ground state.", "The crystal's relaxation moved far from the starting structure.", "The crystal lies 131 meV per atom above another structure of this formula, one from the Materials Project in space group Pnma."], "on_the_method": {"known_error": "In our tests on crystals other than halides to which it gave 4 to 6 eV, HSE06 missed 14 measured band gaps by 0.4 eV on average, nearly always too narrow, and 28 edges of absorption by as much, either way."}}, "run_times": {"this_property": ["HSE06 single point with band energies, 2 runs (5 atoms): 7 s (54 k-points, bands at 1 k-point) and 10 s (5×5×5 k-mesh, bands at 6 k-points) on 16 vCPUs (AMD EPYC).", "HSE06+SOC single point with band energies (5 atoms, 54 k-points, bands at 1 k-point): 34 s on 16 vCPUs (AMD EPYC).", "Together these used 14 vCPU-minutes."]}}